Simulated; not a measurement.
{"title": "HCl breaking the last Ge–Si back bond of (*Si)GeBr₃, on Si(111), with one H on each top Si atom", "sort": "cleavage of the last back bond", "process": "chemical etching, by neutral molecules or atoms in a vacuum, with no ions, light or solvent", "equation": "(*Si)GeBr₃ + HCl(g) → *SiH + GeBr₃Cl(g)", "notation": "A star marks an atom that is bound to the rest of the solid, a dot a dangling bond, and (g) one molecule or atom in the gas.", "surface": "Si(111), with one H on each top Si atom. In place of one H, a further Ge atom with Br, Br and Br was bound to the surface.", "molecules": ["HCl, hydrogen chloride"], "series": [{"series": "A molecule breaks one of a surface atom's bonds (the proton's relay: none; the surface: Si(111), with one H on each top Si atom; the site: 1; the bond: to *Si (a back bond); the atom's end groups: Br₃; the atom's bonds to the solid: 1; the added atom: Ge)", "what_changes": "the etchant", "here": "HCl"}, {"series": "A molecule breaks one of a surface atom's bonds (the etchant: HCl; the proton's relay: none; the surface: Si(111), with one H on each top Si atom; the site: 1; the bond: to *Si (a back bond); the atom's bonds to the solid: 1; the added atom: Ge)", "what_changes": "the atom's end groups", "here": "Br₃"}], "method": {"slab": "The slab was cut from the bulk crystal, with 3 bilayers and an H-capped back. The lowest bilayer and its H are held. For this record DFT relaxed all but the 27 held atoms of the slab's 75 (GeSi₅₄H₁₇Br₃), in a periodic cell of 11.53 by 11.53 Å at 120° (1.15 nm²) that is 27.5 Å high. The cell's sides and the held atoms' places were set beforehand, with our DFT code, another plane-wave PAW code.", "dft": "Plane-wave PAW DFT in VASP 6.6.1, with a cutoff of 500 eV, a 2×2 mesh of k-points shifted from Γ by 0.5 and 0.5 of a step, Gaussian smearing of 0.01 eV and a dipole correction. Each gas is one molecule in a box, at the same cutoff. The PAW datasets are VASP's Br_GW, Cl_h, Ge_d, H_GW and Si, whose projectors are applied in real space on slabs. Structures were converged on r²SCAN+rVV10's own forces, to 0.03 eV/Å unless a doubt says otherwise, by our optimiser, in which a learned potential only chooses the next point. Each energy is then a single point from a fresh start, with its total moment held at a whole number. Where a closed shell on a slab had orbitals that polarise easily, or a narrow gap, a start with opposed moments was tried too, and a triplet if that won, if the gap was narrow or, in r²SCAN+rVV10, if one atom had filled and empty levels close together. A molecule with a small gap was tried at other total moments. Other methods began from r²SCAN+rVV10's moments, and on a slab kept an open shell's total. The lowest state is given, and that search can miss a lower one. The values in HSE06-D3(BJ), rev-vdW-DF2 and RPBE are such single points on r²SCAN+rVV10's structures, and not those methods' own minima or saddles. RPBE has no dispersion term, so can put a state that dispersion binds, as it does a large adsorbed molecule, far too high. Short launches in RPBE start each run, seed its spins, and print the charges of r²SCAN+rVV10's orbitals, which they then hold still. Their energies and forces, of which VASP can warn, aren't used. HSE06's exact exchange is on VASP's coarser grid (PRECFOCK = Fast), which by an estimate puts about 1% of such cases off by 0.02 to 0.05 eV, or over 10% of a small value.", "search": "Paths were searched with the potential PET-MAD (PET-MAD-S 1.6, learned from r²SCAN without spin), with D3(BJ) added. From 1 choice of reacting atoms it relaxed 97 poses with the bonds half made, tried to climb from 4 of them to saddles, and drove the bonds from 26 other starts, and found 3 paths, repeats included. 3 of the lowest paths were then tried in DFT. The record gives one that runs downhill from the gas if there is one, and otherwise the lowest, preferring those without side reactions. Each saddle has a negative curvature in DFT, and was followed down on both sides. A lower path, or another reaction altogether, may exist. Any barrier between the gas and the path's start wasn't searched for in DFT. Beside those counts, a second search from 24 new starts, with another learned potential, offered DFT two further paths. The lowest product was also sought by a second search, from new starts.", "clusters": "A value “on a cluster” is the slab's in HSE06-D3(BJ), plus the named method's less HSE06-D3(BJ)'s on H10Br3ClGeSi4, which is cut from each structure around the reacting atoms, with H on its 9 cut bonds. A gas is its own cluster. Those runs are PySCF's, all-electron and scalar-relativistic (X2C), with density fitting and no counterpoise correction. The functionals are in x2c-TZVPPall with added diffuse functions, and the VV10 and rVV10 terms are evaluated on densities that were converged without them. Whatever the cluster leaves out, such as most of a molecule's binding by dispersion, stays the hybrid's. As a test of the cut, the change from r²SCAN+rVV10 to HSE06-D3(BJ) in the barrier differs by 0.03 eV between cluster and slab, or 1% of that value. In six steps of deposition, ωB97M-V's values on a cluster lay a mean 0.07 eV (6%) from its values on the whole slab in our DFT code, mostly binding more, and 0.19 eV (25%) for one adsorption.", "zero_point_terms": "They are harmonic, from the vibrations of 10 atoms at and around the reacting bonds, with all the others held. DFT's are from central differences of 0.03 Å, which soften the turning of an X–H, so that a free H₂'s or HF's reads up to about 200i cm⁻¹. "}, "known_errors": ["Where 17 saddles from the same search were set against experiments, mostly for small molecules on silicon and metals, r²SCAN+rVV10's energy from the gas was off by 0.38 eV on average (70% of their mean size), and too low in 16. Against seven measured activation energies of eliminations from silanes, halodisilanes and germanes in the gas, r²SCAN+rVV10 with zero-point terms was off by 0.18 eV on average (8%), and missed our mark on the changes between like reactions (0.28 eV off, or about 100% of their mean size). On those molecules ωB97M-V (7%) and CCSD(T) (5%) met our marks. The highest step of one atom's removal didn't predict the measured activation energies of eight whole etches of Si and SiO₂, and missed our mark. Three of those, all by halogens or their atoms, had a stage for which no path to a stable product was found, and the other five were off by 0.8 eV on average (about 80%). These checks, and any counts of repeated searches, are from calculations in our DFT code, another code. The quickest 26 of 28 steps that were searched afresh in both codes had the same sort of outcome, though in one a search found only a part of the path. Their r²SCAN+rVV10 barriers and other energies differed by a mean 0.018 eV (under 2%), and by at most 0.05 eV but for two reaction energies (0.13 and 0.28 eV), whose searches probably found different products. The other 2 weren't compared.", "In a random 44 steps with a whole barrier, a harder search from another seed moved that by a mean 0.04 eV (3%), and lowered no highest saddle by over 0.05 eV, but in two it found only a barrier 0.3 or 0.5 eV (5 or 48%) higher. Of eight with a partial or stray path, it lowered one by 1.05 eV (75% of those barriers' mean). Of 11 with no barrier, it gave a saddle in one. ", "Energies are electronic ones, extrapolated to no smearing, with no zero-point, thermal or entropy terms and no spin–orbit coupling. They hold for this slab and coverage, and the slab's size wasn't varied for this case."], "reacting_bonds": {"mechanism_searched": "The reacting Ge atom gains Cl, and the Si atom from which it parts gains H.", "site_and_mechanism": "directly", "bonds_to_form": ["Ge72–Cl76", "Si46–H77"], "bonds_to_break": ["Cl76–H77", "Ge72–Si46"]}, "outcome": "One saddle was found on the path.", "values": [{"quantity": "barrier", "definition": "The energy of the saddle less that of the path's start.", "eV": {"r²SCAN+rVV10": 2.47, "HSE06-D3(BJ)": 2.64, "rev-vdW-DF2": 2.32, "RPBE": 2.5, "ωB97M-V on a cluster": 2.85}, "agreement": "The slab's 3 methods with dispersion span 0.32 eV, or 13% of r²SCAN+rVV10's value.", "zero_point_term_to_add_eV": {"r²SCAN+rVV10": -0.09}}, {"quantity": "saddle's energy from the gas", "definition": "The energy of the saddle less that of the reactants apart. It's negative where the saddle lies below the gas's level.", "eV": {"r²SCAN+rVV10": 2.23, "HSE06-D3(BJ)": 2.37, "rev-vdW-DF2": 2.07, "RPBE": 2.53, "ωB97M-V on a cluster": 2.61}, "agreement": "The slab's 3 methods with dispersion agree on the sign, and span 0.30 eV, or 13% of r²SCAN+rVV10's value. RPBE, without dispersion, has the same sign as r²SCAN+rVV10.", "zero_point_term_to_add_eV": {"r²SCAN+rVV10": -0.06}}, {"quantity": "reverse barrier", "definition": "The energy of the saddle less that of the path's end.", "eV": {"r²SCAN+rVV10": 2.28, "HSE06-D3(BJ)": 2.19, "rev-vdW-DF2": 2.02, "RPBE": 2.88, "ωB97M-V on a cluster": 2.55}, "agreement": "The slab's 3 methods with dispersion span 0.26 eV, or 11% of r²SCAN+rVV10's value.", "zero_point_term_to_add_eV": {"r²SCAN+rVV10": -0.12}}, {"quantity": "largest rise", "definition": "Each method's own largest rise from one state to a later one, between the reactants and the products, among the states that it calculated. In r²SCAN+rVV10 it's from the path's start to the saddle.", "eV": {"r²SCAN+rVV10": 2.47, "HSE06-D3(BJ)": 2.64, "rev-vdW-DF2": 2.32, "RPBE": 2.53, "ωB97M-V on a cluster": 2.85}, "agreement": "The slab's 3 methods with dispersion span 0.32 eV, or 13% of r²SCAN+rVV10's value.", "zero_point_term_to_add_eV": {"r²SCAN+rVV10": -0.09}}, {"quantity": "adsorption energy", "definition": "The energy of the path's start less that of the reactants apart. It's negative where the gas binds, before it reacts. Only places near the reacting sites were searched.", "eV": {"r²SCAN+rVV10": -0.24, "HSE06-D3(BJ)": -0.27, "rev-vdW-DF2": -0.25, "RPBE": 0.03, "ωB97M-V on a cluster": -0.24}, "agreement": "The slab's 3 methods with dispersion agree on the sign, and span 0.03 eV, or 13% of r²SCAN+rVV10's value.", "zero_point_term_to_add_eV": {"r²SCAN+rVV10": 0.03}}, {"quantity": "reaction energy", "definition": "The energy of the products apart less that of the reactants apart. It's negative where the step releases energy. The surface after was relaxed from this path's end, and may not be in its lowest form.", "eV": {"r²SCAN+rVV10": 0.18, "HSE06-D3(BJ)": 0.53, "rev-vdW-DF2": 0.31, "RPBE": -0.42, "ωB97M-V on a cluster": 0.37}, "agreement": "The slab's 3 methods with dispersion agree on the sign, and span 0.35 eV, or 194% of r²SCAN+rVV10's value. RPBE, without dispersion, has the opposite sign to r²SCAN+rVV10.", "zero_point_term_to_add_eV": {"r²SCAN+rVV10": 0.05}}, {"quantity": "reaction energy before anything leaves", "definition": "The energy of the path's end less that of the reactants apart.", "eV": {"r²SCAN+rVV10": -0.05, "HSE06-D3(BJ)": 0.18, "rev-vdW-DF2": 0.06, "RPBE": -0.36, "ωB97M-V on a cluster": 0.06}, "agreement": "The slab's 3 methods with dispersion disagree on the sign, and span 0.23 eV. RPBE, without dispersion, has the same sign as r²SCAN+rVV10. ωB97M-V on a cluster has the opposite sign to r²SCAN+rVV10.", "zero_point_term_to_add_eV": {"r²SCAN+rVV10": 0.05}}, {"quantity": "desorption energy of what leaves", "definition": "The energy of the products apart less that of the path's end. It includes the surface's relaxation afterwards, and no barrier to it was searched for.", "eV": {"r²SCAN+rVV10": 0.23, "HSE06-D3(BJ)": 0.35, "rev-vdW-DF2": 0.25, "RPBE": -0.07, "ωB97M-V on a cluster": 0.31}, "agreement": "The slab's 3 methods with dispersion agree on the sign, and span 0.12 eV, or 52% of r²SCAN+rVV10's value. RPBE, without dispersion, has the opposite sign to r²SCAN+rVV10.", "zero_point_term_to_add_eV": {"r²SCAN+rVV10": 0.0}}], "rate_constants": {"about": "log₁₀ of rates in s⁻¹ over one saddle at one site, by harmonic transition-state theory. Each takes its method's energies, and r²SCAN+rVV10's quantum vibrations of the atoms that the zero-point terms cover, with those under 50 cm⁻¹ raised to that. The spread is that of the methods with dispersion. It isn't the whole error, since tunnelling, other paths, anharmonic motion and the other atoms' entropy are left out. None is given where a barrier is too low for the theory, or from a molecule that the method binds by under 3kT. They haven't been checked against measurements, and aren't rates of growth or etching.", "tables": [{"of": "From the gas over the saddle. It's for a free site and an ideal gas at 1 Torr, and holds while adsorbed molecules mostly desorb again. None is given where they would mostly fill the site.", "rates": [{"celsius": 25, "log10_per_second": {"r²SCAN+rVV10": -33.9, "HSE06-D3(BJ)": -36.4, "rev-vdW-DF2": -31.3, "RPBE": -39.0, "ωB97M-V on a cluster": -40.4}, "spread_in_decades": 9.1}, {"celsius": 250, "log10_per_second": {"r²SCAN+rVV10": -18.2, "HSE06-D3(BJ)": -19.5, "rev-vdW-DF2": -16.7, "RPBE": -21.1, "ωB97M-V on a cluster": -21.8}, "spread_in_decades": 5.1}, {"celsius": 600, "log10_per_second": {"r²SCAN+rVV10": -9.6, "HSE06-D3(BJ)": -10.4, "rev-vdW-DF2": -8.7, "RPBE": -11.3, "ωB97M-V on a cluster": -11.8}, "spread_in_decades": 3.1}]}, {"of": "From the path's start over the saddle. The molecule can desorb instead, so this doesn't rank gases by how readily they react.", "rates": [{"celsius": 25, "log10_per_second": {"r²SCAN+rVV10": -28.6, "HSE06-D3(BJ)": -31.6, "rev-vdW-DF2": -26.1, "RPBE": null, "ωB97M-V on a cluster": -35.1}, "spread_in_decades": 9.0}, {"celsius": 250, "log10_per_second": {"r²SCAN+rVV10": -11.4, "HSE06-D3(BJ)": -13.1, "rev-vdW-DF2": -10.0, "RPBE": null, "ωB97M-V on a cluster": -15.1}, "spread_in_decades": 5.1}, {"celsius": 600, "log10_per_second": {"r²SCAN+rVV10": null, "HSE06-D3(BJ)": -3.2, "rev-vdW-DF2": null, "RPBE": null, "ωB97M-V on a cluster": null}}]}, {"of": "Backwards from the path's end over the saddle. The molecule can desorb instead, so this doesn't rank gases by how readily they react.", "rates": [{"celsius": 25, "log10_per_second": {"r²SCAN+rVV10": -23.7, "HSE06-D3(BJ)": -22.3, "rev-vdW-DF2": -19.3, "RPBE": null, "ωB97M-V on a cluster": -28.4}, "spread_in_decades": 9.1}, {"celsius": 250, "log10_per_second": {"r²SCAN+rVV10": -7.9, "HSE06-D3(BJ)": -7.0, "rev-vdW-DF2": -5.3, "RPBE": null, "ωB97M-V on a cluster": -10.5}, "spread_in_decades": 5.2}, {"celsius": 600, "log10_per_second": {"r²SCAN+rVV10": null, "HSE06-D3(BJ)": 1.2, "rev-vdW-DF2": 2.2, "RPBE": null, "ωB97M-V on a cluster": -0.9}}]}]}, "notes": ["A separate search over sites and conformers found no product of this equation alone that lies more than 0.05 eV below this path's."], "states": {"about": "All of these are r²SCAN+rVV10's, unless a key names another method. An atom's number is its place in the cell, and a bonded neighbour is any atom within about 1.3 times the sum of the covalent radii, which at a saddle can be a mere contact. Energies count from the surface before the step, with any arriving gas far away. An imaginary wavenumber is from DFT's curvature along a direction that the optimiser's model gave, so its size is roughly a lower limit. Stiff vibrations are the harmonic ones above 1300 cm⁻¹, of the atoms around the reacting bonds alone. A slab's gap and edges are those of the whole thin slab at its k-points, surface states and underside included, so they aren't the material's own. Those points omit Γ, so they can overstate even the slab's gap, and serve only to compare states. Where a molecule has no bound empty level, its LUMO is a state of its box. The dipole is the whole cell's, and is positive where its positive end is on top. Bader's charges are left out where their basins were doubtful, and on a slab with covalent bonds between like atoms, where their signs can mislead. Hirshfeld's are on another scale, and are usually several times smaller. ", "in_order": [{"state": "the surface before the step", "is": "a minimum", "lengths_Å": {"Ge72–Si46": 2.42}, "bonded_neighbours_Å": {"Si46": "Si45 2.35, Si37 2.35, Si43 2.35, Ge72 2.42", "Ge72": "Br75 2.32, Br74 2.32, Br73 2.32, Si46 2.42"}, "hirshfeld_charges_e": {"Si46": 0.02, "Ge72": 0.24}, "gap_eV": {"r²SCAN+rVV10": 1.43, "HSE06-D3(BJ)": 1.85}, "band_edges_from_the_vacuum_eV": {"r²SCAN+rVV10": {"highest_filled": -5.66, "lowest_empty": -4.23}, "HSE06-D3(BJ)": {"highest_filled": -5.91, "lowest_empty": -4.06}}, "dipole_e_Å": -0.38}, {"state": "the arriving gas", "is": "a molecule of HCl", "lengths_Å": {"Cl76–H77": 1.28}, "stiff_vibrations_per_cm": [2979], "bonded_neighbours_Å": {"Cl76": "H77 1.28", "H77": "Cl76 1.28"}, "hirshfeld_charges_e": {"Cl76": -0.11, "H77": 0.11}, "homo_lumo_gap_eV": {"r²SCAN+rVV10": 7.79, "HSE06-D3(BJ)": 8.3}}, {"state": "the path's start", "is": "a minimum", "energy_eV": -0.24, "lengths_Å": {"Ge72–Cl76": 4.78, "Si46–H77": 5.06, "Cl76–H77": 1.29, "Ge72–Si46": 2.42}, "stiff_vibrations_per_cm": [2818], "bonded_neighbours_Å": {"Si46": "Si45 2.35, Si37 2.35, Si43 2.35, Ge72 2.42", "Ge72": "Br75 2.31, Br74 2.31, Br73 2.34, Si46 2.42", "Cl76": "H77 1.29", "H77": "Cl76 1.29"}, "hirshfeld_charges_e": {"Si46": 0.02, "Ge72": 0.25, "Cl76": -0.09, "H77": 0.07}, "gap_eV": {"r²SCAN+rVV10": 1.43, "HSE06-D3(BJ)": 1.85}, "dipole_e_Å": -0.43}, {"state": "the saddle", "is": "a saddle", "energy_eV": 2.23, "lengths_Å": {"Ge72–Cl76": 2.6, "Si46–H77": 1.81, "Cl76–H77": 1.79, "Ge72–Si46": 2.93}, "angles_deg": {"H77–Cl76–Ge72": 45, "Si46–Ge72–Cl76": 79, "Cl76–H77–Si46": 161, "Ge72–Si46–H77": 36}, "imaginary_wavenumber_per_cm": 929, "bonded_neighbours_Å": {"Si46": "H77 1.81, Si45 2.36, Si43 2.36, Si37 2.38, Ge72 2.93", "Ge72": "H77 1.83, Br73 2.30, Br74 2.30, Br75 2.36, Cl76 2.60, Si46 2.93", "Cl76": "Ge72 2.60", "H77": "Si46 1.81, Ge72 1.83"}, "hirshfeld_charges_e": {"Si46": 0.06, "Ge72": 0.3, "Cl76": -0.16, "H77": -0.02}, "gap_eV": {"r²SCAN+rVV10": 0.84, "HSE06-D3(BJ)": 1.31}, "dipole_e_Å": -0.47}, {"state": "the path's end", "is": "a minimum", "energy_eV": -0.05, "lengths_Å": {"Ge72–Cl76": 2.13, "Si46–H77": 1.49, "Cl76–H77": 3.03, "Ge72–Si46": 5.27}, "stiff_vibrations_per_cm": [2180], "bonded_neighbours_Å": {"Si46": "H77 1.49, Si45 2.34, Si37 2.34, Si43 2.35", "Ge72": "Cl76 2.13, Br73 2.28, Br75 2.28, Br74 2.28", "Cl76": "Ge72 2.13", "H77": "Si46 1.49"}, "hirshfeld_charges_e": {"Si46": 0.05, "Ge72": 0.34, "Cl76": -0.08, "H77": -0.08}, "gap_eV": {"r²SCAN+rVV10": 1.26, "HSE06-D3(BJ)": 1.84}, "dipole_e_Å": 0.05}, {"state": "the surface after the step", "is": "a minimum", "lengths_Å": {"Si46–H77": 1.5}, "stiff_vibrations_per_cm": [2145], "bonded_neighbours_Å": {"Si46": "H77 1.50, Si37 2.35, Si45 2.35, Si43 2.35", "H77": "Si46 1.50"}, "hirshfeld_charges_e": {"Si46": 0.06, "H77": -0.07}, "gap_eV": {"r²SCAN+rVV10": 1.43, "HSE06-D3(BJ)": 1.85}, "band_edges_from_the_vacuum_eV": {"r²SCAN+rVV10": {"highest_filled": -5.05, "lowest_empty": -3.62}, "HSE06-D3(BJ)": {"highest_filled": -5.27, "lowest_empty": -3.42}}, "dipole_e_Å": 0.0}, {"state": "the leaving gas", "is": "a molecule of GeBr₃Cl", "lengths_Å": {"Ge72–Cl76": 2.13}, "bonded_neighbours_Å": {"Ge72": "Cl76 2.13, Br73 2.27, Br75 2.27, Br74 2.27", "Cl76": "Ge72 2.13"}, "hirshfeld_charges_e": {"Ge72": 0.34, "Cl76": -0.11}, "homo_lumo_gap_eV": {"r²SCAN+rVV10": 4.14, "HSE06-D3(BJ)": 5.04}}]}, "structures": {"about": "Positions in Å of the reacting groups and the atoms that hold them, with the vacuum along +z. The minima and saddles are r²SCAN+rVV10's. The slab is periodic in its plane, so two bonded atoms may be printed a cell apart.", "the path's start": "Si37 5.79 5.56 13.80; Si43 1.90 5.56 13.80; Si45 3.84 2.19 13.80; Si46 3.85 4.44 14.49; Ge72 3.83 4.45 16.91; Br73 5.70 3.43 17.87; Br74 3.82 6.57 17.85; Br75 2.03 3.36 17.88; Cl76 7.87 6.61 18.27; H77 7.00 5.66 18.26", "the saddle": "Si37 5.81 5.57 13.84; Si43 1.91 5.57 13.85; Si45 3.85 2.20 13.85; Si46 3.85 4.44 14.58; Ge72 3.61 4.31 17.50; Br73 4.82 2.70 18.62; Br74 2.83 6.16 18.61; Br75 1.57 3.14 17.37; Cl76 5.86 5.59 17.26; H77 4.66 4.90 16.13", "the path's end": "Si37 5.77 5.55 13.76; Si43 1.92 5.55 13.76; Si45 3.85 2.22 13.76; Si46 3.85 4.43 14.52; Ge72 3.82 4.34 19.79; Br73 4.75 2.64 20.99; Br74 3.03 5.95 21.18; Br75 2.13 3.54 18.49; Cl76 5.32 5.19 18.54; H77 3.85 4.43 16.01"}, "run_times": ["relaxations with the learned potential PET-MAD and D3(BJ) (75 atoms): 36 s on 8 vCPUs (AMD EPYC).", "search for the step's paths with the learned potential PET-MAD and D3(BJ) (77 atoms): 2,581 s on 16 vCPUs (AMD EPYC).", "starts for a second search with the learned potential PET-MAD and D3(BJ) (77 atoms): 116 s on 8 vCPUs (AMD EPYC).", "searches for saddles and their ends with a learned potential, and not DFT (77 atoms): 50 s on one shared H100.", "single points on a second search's paths with the learned potential PET-MAD and D3(BJ) (77 atoms): 100 s on 4 vCPUs (AMD EPYC).", "search for the lowest product with the learned potential PET-MAD and D3(BJ) (77 atoms): 113 s on 16 vCPUs (AMD EPYC).", "first guesses at the step's saddles with the learned potential PET-MAD and D3(BJ) (77 atoms): 220 s on 16 vCPUs (AMD EPYC).", "relaxations with a learned potential, and not DFT (72 atoms): 6 s on one shared H100.", "checks of the proposed structures with the learned potential PET-MAD and D3(BJ) (77 atoms): 29 s on 8 vCPUs (AMD EPYC).", "single points of a molecule or a capped cluster in HSE06-D3(BJ), ωB97M-V, r²SCAN+rVV10, in a triple-zeta basis, in PySCF, 4 runs (17 to 19 atoms): 130 to 259 s each on 16 vCPUs (AMD EPYC).", "single points of a molecule or a capped cluster in HSE06-D3(BJ), ωB97M-V, r²SCAN+rVV10, in a triple-zeta basis, in PySCF, 3 runs (2 to 14 atoms): 6 to 92 s each on 8 vCPUs (AMD EPYC)."]}